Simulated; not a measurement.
{"formula": "Ba3Cu2", "space_group": "P4/mbm", "property": "electric field gradients and quadrupole couplings", "method": {"name": "r²SCAN", "program": "dft", "known_error": "In our tests on 74 crystals, 83 quadrupole couplings of various elements lay typically 10% from the measured ones, and within 25% four times in five, though small ones can be far off."}, "notes": ["The gradients are for atoms at rest. Vzz is the tensor's principal value of largest size. A coupling is the size of eQVzz/h, for the isotope's tabulated quadrupole moment Q (Stone, IAEA, INDC(NDS)-0833, 2021). A site's number counts its element's sites in the structure's order."], "caution": "Some of these results are doubtful; see the notes after them.", "structure": {"cell": {"a": 8.639, "c": 4.894}, "sites": [["Ba", "2a", 0, 0, 0], ["Ba", "4h", 0.1665, 0.6665, 0.5], ["Cu", "4g", 0.3998, 0.8998, 0]], "relaxed_in": "r²SCAN", "starting_structure": "a calculated one from the Open Quantum Materials Database"}, "values": {"sites": {"Ba1": {"Vzz_1e21_V_per_m2": 3.42, "asymmetry": 0.0, "isotope": "137Ba", "quadrupole_coupling_size_MHz": 19.5, "highest_NQR_line_MHz": 9.77}, "Ba2": {"Vzz_1e21_V_per_m2": 7.2, "asymmetry": 0.37, "isotope": "137Ba", "quadrupole_coupling_size_MHz": 41.1, "highest_NQR_line_MHz": 21.0}, "Cu": {"Vzz_1e21_V_per_m2": -2.33, "asymmetry": 0.65, "Vzz_axis": "at right angles to c (towards a neighbouring Cu)", "isotope": "63Cu", "quadrupole_coupling_size_MHz": 12.4, "highest_NQR_line_MHz": 6.62}}}, "ground_state": {"method": "r²SCAN", "program": "dft", "energy_above_hull_meV_per_atom": 82, "magnetic_order": "none"}, "notes_on_the_results": {"notes": ["By Löwdin's projections, Cu's d orbitals hold 9.80 electrons, and dxy + dx²−y² − (dxz + dyz)/2 − dz² is 0.00, with z along the axis of Vzz. These counts move charge from anions to cations, so they compare only between sites with like neighbours, and to about 0.03 electron. A positive imbalance makes Vzz more positive, but uneven p orbitals, which aren't counted, often outweigh it.", "At Ba1 and Ba2, a coarser mesh of k-points may change the gradient by up to a quarter, or by 0.04 × 10²¹ V/m² where it is small.", "The remaining notes are on the crystal's structure and ground state.", "Another structure of this formula, one built by analogy with a form of Ba₃Ag₂, in space group R-3, lies 11 meV per atom below the crystal."]}, "run_times": {"this_property": ["r²SCAN single point with electric field gradients, 2 runs (10 atoms): 23 s (504 k-points) and 28 s (1,078 k-points) on 16 vCPUs (Intel Xeon).", "r²SCAN single point (10 atoms, 250 k-points): 47 s on 4 vCPUs (Intel Xeon).", "Together these used 17 vCPU-minutes."]}}